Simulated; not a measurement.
{"formula": "ScZr2Ga9", "space_group": "P4/mmm", "property": "relaxed structure and formation energy", "method": {"name": "r²SCAN", "program": "dft", "known_error": "On alloys and other crystals with few anions or none in our tests, it missed measured formation enthalpies by 0.05 eV per atom and volumes by 1.5% on average. Its competing phases and elements may have used any of our builds. Put on one zero, their energies agreed within 0.13 meV per atom in nine of ten, but about one magnetic run in fifty ended in another state."}, "notes": ["A learned potential took the relaxation's first steps, and DFT finished it. No distortion of lower symmetry was looked for, except any that an order of spins or orbitals brings, so the crystal may be unstable against one.", "The hull is built from a list of measured and predicted phases of these elements, in the same method. Most of those were relaxed by a learned potential and then loosely by DFT, which in a few left the potential's cell as it was.", "In our tests the cohesive energies of 22 transition metals missed by 0.4 eV per atom on average, and a compound carries its elements' errors in proportion.", "The states at the Fermi level are averaged over about 0.1 eV.", "A label such as Ga1 counts that element's sites, in the structure's order.", "The formation energy is relative to hcp Sc (ferromagnetic in r²SCAN, unlike the real metal; the moments lower that metal by about 40 meV per Sc atom), ω-Zr (lower in r²SCAN than its usual form) and α-Ga.", "Our list of phases has no other structure of this formula, so none was compared."], "values": {"formation_energy_eV_per_atom": -0.496, "energy_above_hull_meV_per_atom": 22, "cohesive_energy_eV_per_atom": 3.91, "band_gap_eV": 0.0, "states_at_fermi_level_per_eV_per_atom": 0.29, "unenhanced_sommerfeld_coefficient_mJ_per_K2_per_mol_of_atoms": 0.69, "density_g_per_cm3": 6.95, "volume_Å3_per_atom": 17.01, "magnetic_order": "none", "dimensions_of_bonding": 3, "is_polar": false, "nearest_neighbours_Å": {"Ga–Ga": 2.87, "Sc–Ga": 2.87, "Zr–Ga": 2.88}, "neighbours": {"Sc": "12 Ga (8 at 2.87 and 4 at 2.88 Å) [cuboctahedron]", "Zr": "12 Ga (4 at 2.88, 4 at 2.89 and 4 at 2.91 Å) [cuboctahedron]", "Ga1": "8 Ga at 2.87 Å and 4 Sc at 2.88 Å [cuboctahedron]", "Ga2": "8 Ga (4 at 2.88 and 4 at 2.90 Å) and 4 Zr at 2.89 Å [cuboctahedron]", "Ga3": "4 Zr at 2.88 Å and 8 Ga at 2.90 Å [cuboctahedron]", "Ga4": "2 Sc at 2.87 Å, 8 Ga (2 at 2.87, 4 at 2.88 and 2 at 2.90 Å) and 2 Zr at 2.91 Å [cuboctahedron]"}, "lowest_mixture_of_other_formulas": [{"formula": "ZrGa3", "space_group": "I4/mmm", "share_of_atoms": 0.667, "formation_energy_eV_per_atom": -0.521, "structure_is_from": "the Materials Project"}, {"formula": "ScGa3", "space_group": "Pm-3m", "share_of_atoms": 0.333, "formation_energy_eV_per_atom": -0.513, "structure_is_from": "the Materials Project"}], "energy_above_that_mixture_meV_per_atom": 22}, "structure": {"cell": {"a": 4.074, "c": 12.304}, "sites": [["Sc", "1a", 0, 0, 0], ["Zr", "2g", 0, 0, 0.3336], ["Ga", "1c", 0.5, 0.5, 0], ["Ga", "2e", 0, 0.5, 0.5], ["Ga", "2h", 0.5, 0.5, 0.3322], ["Ga", "4i", 0, 0.5, 0.1643]], "relaxed_in": "r²SCAN", "before_relaxation": {"source": "a calculated one from the Alexandria database", "space_group": "P4/mmm", "cell": {"a": 4.13, "c": 12.333}, "sites": [["Sc", "1a", 0, 0, 0], ["Zr", "2g", 0, 0, 0.3337], ["Ga", "1c", 0.5, 0.5, 0], ["Ga", "2e", 0, 0.5, 0.5], ["Ga", "2h", 0.5, 0.5, 0.3328], ["Ga", "4i", 0, 0.5, 0.1654]]}}, "notes_on_the_results": {"notes": ["The relaxed crystal is itself among the listed phases, one from Alexandria.", "No lower state came from starting with parallel or opposed spins."]}, "run_times": {"relaxation_and_ground_state": ["The learned potential PET-MAD, first guess at the structure, which DFT may not use (12 atoms): 12 s on 4 vCPUs (AMD EPYC).", "r²SCAN single point, 6 runs (12 atoms): from 12 s (144 k-points, light settings) to 33 s (144 k-points, spin-polarised, light settings) on 4 vCPUs, summing to 2.2 min.", "r²SCAN single point, 4 runs (24 atoms, 72 k-points, spin-polarised, light settings): 10 to 14 s each on 16 vCPUs (AMD EPYC), summing to 52 s.", "r²SCAN relaxation, 2 runs (12 atoms): 8 s (243 k-points, 4 steps) and 13 s (432 k-points, 5 steps) on 16 vCPUs (AMD EPYC).", "r²SCAN single point with band energies (12 atoms, 256 k-points, bands at 130 k-points): 11 s on 16 vCPUs (AMD EPYC).", "Together these used 32 vCPU-minutes."]}}